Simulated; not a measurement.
{"material": "P6₃/mmc Hf(0001) on P6₃/mmc Pt₂Si₃(0001)", "family": "joints between two conductors", "design": {"substrate": "Pt2Si3", "film": "Hf", "fit": 1}, "method": "One abrupt interface between two stoichiometric slabs in vacuum, at 0 K, with the film strained to the substrate. Indices are on the axes of each space group's standard setting. Each crystal was relaxed beforehand in r²SCAN+rVV10 in VASP. The learned potential PET-MAD ranked its faces and endings, and with D3 chose the arrangement, and but for magnetic metals and some other magnets set the film's thinning and inner displacements and each slab's far face, which DFT holds as they are. r²SCAN+rVV10 in our DFT code (PAW, 480 eV, dipole correction) relaxed up to 6 Å on each side of the interface, and the same atoms of each slab alone, for up to three pairs of endings. The values are those of the pair with the highest work of separation less the cost of its two cuts, which is the potential's less what the bare slabs gain in DFT.", "check_against_measurements": {"summary": "The works were compared with published values for 30 pairs. The 6 pairs of solid elements, whose values rest on estimated surface energies, were 0.27 J/m² off (root mean square), but the 24 of a metal on a carbide, nitride or boride, mostly measured as liquid drops and then raised by 28% (the median by which the solid metals' calculated surface energies exceed their liquids' measured surface tensions), were 1.3 J/m² too high on average, and their differences hardly beat predicting none (1.15 against 1.26 J/m²). The work functions of 41 faces, nearly all of elements, were 0.31 eV off, and 0.11 eV too low on average. Works between other compounds, and the distance, are unchecked. About a fifth of the library was added after this comparison: most of its magnets, ordered alloys and semimetals, every crystal of over 24 atoms, and those with Pr, Nd or a noble gas.", "properties": {"work of separation": {"bar": "missed, with an error in a change of 1.18 J/m², against a bar of 0.45 and 1.44 for predicting no change", "least_change_taken_as_resolved": "1.45 J/m²"}, "contact potential": {"bar": "missed, with an error in a change of 0.41 eV, against a bar of 0.30 and 0.82 for predicting no change", "least_change_taken_as_resolved": "0.45 eV"}}}, "warnings": ["Nothing tests how far the two crystals would react in time, or whether this interface could be grown. Other faces, endings or oxygen contents can give very different values."], "caution": "Some of these results are doubtful; see the notes after them.", "substrate": {"formula": "Pt2Si3", "space_group": "P6_3/mmc", "lattice_lengths_A": [3.903, 3.903, 12.003], "face": "(0001)", "cells_in_the_ending": 1, "outer_planes_before_relaxing": "Si, Pt at 0.9 Å, Si at 2.2 Å", "on_the_relaxed_bare_face": "each element's outermost atom lies at a depth of 0.0 Å for Si and 0.7 Å for Pt", "bare_work_function_eV": 4.41}, "film": {"formula": "Hf", "space_group": "P6_3/mmc", "lattice_lengths_A": [3.183, 3.183, 5.022], "face": "(0001)", "cells_in_the_ending": 1, "outer_planes_before_relaxing": "Hf, Hf at 2.5 Å", "note": "The lattice lengths are the unstrained crystal's, and the bare levels the strained film's.", "bare_work_function_eV": 4.54}, "fit": "13 cells of Hf(0001) on 9 of Pt₂Si₃(0001), with [52-70] along [11-20], in 118.7 Å² and 155 atoms; the film is strained by +2.0% and +2.0% in the plane and −0.7% along its normal", "values": {"work_of_separation_J_per_m2": 4.17, "shortest_distance_across_A": 2.57, "contact_potential_eV": 0.13}, "standard_errors": {}, "definitions": {"work_of_separation_J_per_m2": "The energy to part the interface into two relaxed slabs, with the film still strained.", "shortest_distance_across_A": "The shortest distance between an atom of the substrate and one of the film.", "contact_potential_eV": "The film's work function less the substrate's, on the bare faces that join."}, "search": ["the learned potential PET-MAD, with D3's dispersion, relaxed 48 placings of 3 pairs of endings, and has a work of separation of 4.14 J/m² for this one", "Pt₂Si₃ ends, before relaxing and in one cell of its face, in Si, Pt at 0.9 Å, Si at 2.2 Å", "Hf ends, before relaxing and in one cell of its face, in Hf, Hf at 2.5 Å"], "other_endings": ["in the same DFT with Pt₂Si₃ ending in Si, Pt at 1.4 Å, Si at 2.2 Å, which ranks 0.60 J/m² behind: contact potential +0.37 eV and work of separation 3.63 J/m², with a bare work function of 4.17 eV for Pt₂Si₃ and Hf–Si nearest across (its joined cell's furthest atom, of Hf, moved 0.64 Å)", "in the same DFT with Pt₂Si₃ ending in Pt, Si at 0.9 Å, Si at 2.4 Å, which ranks 0.65 J/m² behind: contact potential −0.12 eV and work of separation 3.60 J/m², with a bare work function of 4.66 eV for Pt₂Si₃ and Hf–Pt nearest across (its joined cell's furthest atom, of Pt, moved 0.67 Å)"], "bonding": "shortest distance across 2.57 Å (Hf–Si, the film's atom first); contacts within 1.17 times their covalent radii and 0.7 Å of both atoms' shortest: Hf–Si 24.4 per nm² at 2.57–3.27 Å, Hf–Pt 22.7 per nm² at 2.79–3.41 Å", "structure": {"cell_A": [[11.708, 0.0, 0.0], [-5.854, 10.139, 0.0], [0.0, 0.0, 35.84]], "symbols": "Si Pt Si Pt Si Si Pt Si Pt Si Si Pt Si Pt Si Si Pt Si Pt Si Si Pt Si Pt Si Si Pt Si Pt Si Si Pt Si Pt Si Si Pt Si Pt Si Si Pt Si Pt Si Si Pt Si Pt Si Si Pt Si Pt Si Si Pt Si Pt Si Si Pt Si Pt Si Si Pt Si Pt Si Si Pt Si Pt Si Si Pt Si Pt Si Si Pt Si Pt Si Si Pt Si Pt Si Hf Hf Hf Hf Hf Hf Hf Hf Hf Hf Hf Hf Hf Hf Hf Hf Hf Hf Hf Hf Hf Hf Hf Hf Hf Hf Hf Hf Hf Hf Hf Hf Hf Hf Hf Hf Hf Hf Hf Hf Hf Hf Hf Hf Hf Hf Hf Hf Hf Hf Hf Hf Hf Hf Hf Hf Hf Hf Hf Hf Hf Hf Hf Hf Hf", "substrate_atoms": 90, "positions_from_the_learned_potential_A": [[1.96, 1.15, 7.02], [0.01, 2.27, 7.69], [0.0, 0.02, 8.94], [-0.01, 2.25, 10.41], [1.94, 1.13, 11.27], [0.03, 2.19, 12.85], [2.09, 1.12, 13.73], [0.05, 0.17, 14.85], [2.92, 1.79, 16.59], [0.1, 1.69, 16.8], [0.01, 4.53, 7.02], [-1.94, 5.65, 7.69], [-1.95, 3.4, 8.94], [-1.96, 5.63, 10.41], [-0.01, 4.51, 11.27], [-1.92, 5.56, 12.83], [0.02, 4.4, 13.78], [9.73, 3.29, 14.75], [1.03, 3.93, 16.61], [-0.92, 5.35, 16.64], [-1.94, 7.91, 7.02], [-3.89, 9.03, 7.69], [-3.9, 6.78, 8.94], [-3.91, 9.01, 10.41], [-1.96, 7.89, 11.27], [-3.85, 9.03, 12.79], [-1.95, 7.82, 13.71], [7.73, 6.76, 14.55], [-2.91, 7.94, 16.44], [-4.27, 9.84, 17.0], [5.86, 1.15, 7.02], [3.91, 2.27, 7.69], [3.91, 0.02, 8.94], [3.89, 2.25, 10.41], [5.85, 1.13, 11.27], [3.99, 2.31, 12.82], [5.87, 1.05, 13.7], [-2.16, 9.94, 15.06], [5.48, 0.41, 16.51], [4.78, 3.22, 16.7], [3.91, 4.53, 7.02], [1.96, 5.65, 7.69], [1.96, 3.4, 8.94], [1.94, 5.63, 10.41], [3.9, 4.51, 11.27], [1.89, 5.64, 12.81], [3.95, 4.68, 13.68], [2.18, 3.35, 14.62], [4.8, 5.58, 16.57], [2.47, 5.75, 16.76], [1.96, 7.91, 7.02], [0.01, 9.03, 7.69], [0.0, 6.78, 8.94], [-0.01, 9.01, 10.41], [1.94, 7.89, 11.27], [-0.04, 8.98, 12.79], [1.94, 7.89, 13.62], [-0.04, 6.72, 14.82], [1.72, 7.92, 16.3], [-0.55, 8.09, 16.96], [9.76, 1.15, 7.02], [7.81, 2.27, 7.69], [7.81, 0.02, 8.94], [7.8, 2.25, 10.41], [9.75, 1.13, 11.27], [7.8, 2.2, 12.82], [9.74, 1.06, 13.72], [7.61, 0.06, 15.15], [9.26, 1.41, 16.53], [6.98, 2.28, 17.01], [7.81, 4.53, 7.02], [5.86, 5.65, 7.69], [5.86, 3.4, 8.94], [5.85, 5.63, 10.41], [7.8, 4.51, 11.27], [5.9, 5.69, 12.79], [7.81, 4.44, 13.73], [5.84, 3.38, 14.57], [8.66, 4.12, 16.75], [7.2, 6.1, 16.8], [5.86, 7.91, 7.02], [3.91, 9.03, 7.69], [3.91, 6.78, 8.94], [3.89, 9.01, 10.41], [5.85, 7.89, 11.27], [3.88, 9.01, 12.77], [5.89, 7.97, 13.61], [3.94, 6.99, 14.79], [5.64, 8.3, 16.36], [3.59, 9.24, 16.83], [8.27, 2.62, 28.82], [10.07, 2.1, 26.43], [8.27, 2.62, 23.88], [10.18, 2.05, 21.43], [8.4, 2.59, 19.16], [5.12, 1.84, 28.82], [6.92, 1.32, 26.43], [5.12, 1.84, 23.88], [6.91, 1.25, 21.39], [5.1, 1.8, 18.98], [1.52, 9.64, 28.82], [3.32, 9.12, 26.43], [1.52, 9.64, 23.88], [3.25, 9.1, 21.28], [1.47, 9.74, 18.61], [1.97, 1.06, 28.82], [3.77, 0.54, 26.43], [1.97, 1.06, 23.88], [3.74, 0.58, 21.46], [1.81, 1.18, 19.14], [-1.64, 8.86, 28.82], [0.17, 8.34, 26.43], [-1.64, 8.86, 23.88], [0.14, 8.36, 21.28], [-1.9, 9.13, 18.95], [0.62, 6.52, 28.82], [2.42, 6.0, 26.43], [0.61, 6.52, 23.88], [2.42, 6.01, 21.32], [0.64, 6.43, 18.78], [10.52, 0.28, 28.82], [-5.24, 9.9, 26.43], [10.52, 0.28, 23.88], [-5.27, 9.83, 21.44], [10.63, 0.27, 18.92], [6.92, 8.08, 28.82], [-2.99, 7.56, 26.43], [6.92, 8.08, 23.88], [-2.99, 7.59, 21.38], [6.93, 7.99, 18.93], [-2.54, 5.74, 28.82], [-0.73, 5.22, 26.43], [-2.54, 5.74, 23.88], [-0.77, 5.24, 21.37], [-2.53, 5.91, 18.86], [-0.28, 3.4, 28.82], [1.52, 2.88, 26.43], [-0.29, 3.4, 23.88], [1.5, 3.02, 21.38], [-0.43, 3.43, 18.91], [3.77, 7.3, 28.82], [5.57, 6.78, 26.43], [3.77, 7.3, 23.88], [5.52, 6.74, 21.3], [3.78, 7.24, 18.73], [6.02, 4.96, 28.82], [7.82, 4.44, 26.43], [6.02, 4.96, 23.88], [7.84, 4.49, 21.39], [6.15, 4.71, 18.84], [2.87, 4.18, 28.82], [4.67, 3.66, 26.43], [2.87, 4.18, 23.88], [4.66, 3.66, 21.37], [2.94, 4.12, 18.81]], "relaxed_positions_A": [[1.96, 1.15, 7.02], [0.01, 2.27, 7.69], [0.0, 0.02, 8.94], [-0.01, 2.25, 10.41], [1.94, 1.13, 11.27], [0.04, 2.24, 12.87], [2.04, 1.13, 13.74], [-0.01, 0.17, 14.88], [3.0, 1.77, 16.66], [0.07, 1.73, 16.84], [0.01, 4.53, 7.02], [-1.94, 5.65, 7.69], [-1.95, 3.4, 8.94], [-1.96, 5.63, 10.41], [-0.01, 4.51, 11.27], [-1.91, 5.58, 12.84], [0.03, 4.48, 13.85], [9.71, 3.32, 14.75], [1.04, 3.94, 16.66], [-0.98, 5.08, 16.59], [-1.94, 7.91, 7.02], [-3.89, 9.03, 7.69], [-3.9, 6.78, 8.94], [-3.91, 9.01, 10.41], [-1.96, 7.89, 11.27], [-3.86, 9.05, 12.79], [-1.96, 7.86, 13.7], [7.72, 6.74, 14.5], [-3.15, 8.01, 16.39], [-4.4, 9.91, 17.1], [5.86, 1.15, 7.02], [3.91, 2.27, 7.69], [3.91, 0.02, 8.94], [3.89, 2.25, 10.41], [5.85, 1.13, 11.27], [3.99, 2.22, 12.83], [5.9, 1.03, 13.73], [-2.14, 10.0, 15.06], [5.52, 0.24, 16.58], [4.73, 3.36, 16.78], [3.91, 4.53, 7.02], [1.96, 5.65, 7.69], [1.96, 3.4, 8.94], [1.94, 5.63, 10.41], [3.9, 4.51, 11.27], [2.0, 5.58, 12.85], [4.02, 4.52, 13.71], [2.21, 3.31, 14.72], [4.69, 5.69, 16.67], [2.34, 5.91, 16.79], [1.96, 7.91, 7.02], [0.01, 9.03, 7.69], [0.0, 6.78, 8.94], [-0.01, 9.01, 10.41], [1.94, 7.89, 11.27], [0.03, 8.95, 12.82], [2.01, 7.84, 13.7], [-0.02, 6.79, 14.69], [1.4, 8.04, 16.45], [-0.91, 7.45, 16.84], [9.76, 1.15, 7.02], [7.81, 2.27, 7.69], [7.81, 0.02, 8.94], [7.8, 2.25, 10.41], [9.75, 1.13, 11.27], [7.8, 2.19, 12.81], [9.75, 1.11, 13.71], [7.64, 0.04, 15.14], [9.23, 1.4, 16.56], [6.87, 2.24, 16.92], [7.81, 4.53, 7.02], [5.86, 5.65, 7.69], [5.86, 3.4, 8.94], [5.85, 5.63, 10.41], [7.8, 4.51, 11.27], [5.9, 5.66, 12.8], [7.81, 4.45, 13.7], [5.96, 3.26, 14.71], [8.55, 4.12, 16.7], [7.1, 6.1, 16.83], [5.86, 7.91, 7.02], [3.91, 9.03, 7.69], [3.91, 6.78, 8.94], [3.89, 9.01, 10.41], [5.85, 7.89, 11.27], [3.88, 9.04, 12.8], [5.87, 7.95, 13.59], [4.01, 6.86, 14.68], [5.58, 8.33, 16.34], [3.48, 9.2, 16.81], [8.25, 2.65, 28.79], [10.05, 2.13, 26.39], [8.25, 2.65, 23.84], [10.16, 2.05, 21.4], [8.39, 2.64, 19.09], [5.1, 1.87, 28.79], [6.9, 1.35, 26.39], [5.1, 1.87, 23.84], [6.9, 1.33, 21.39], [5.08, 1.81, 18.98], [1.5, 9.66, 28.79], [3.3, 9.15, 26.39], [1.5, 9.67, 23.84], [3.26, 9.14, 21.32], [1.47, 9.78, 18.74], [1.95, 1.09, 28.79], [3.75, 0.57, 26.39], [1.95, 1.09, 23.84], [3.75, 0.54, 21.41], [1.82, 1.21, 19.2], [-1.65, 8.88, 28.79], [0.15, 8.37, 26.39], [-1.66, 8.89, 23.84], [0.11, 8.41, 21.22], [-1.83, 9.08, 18.8], [0.6, 6.55, 28.79], [2.4, 6.03, 26.39], [0.6, 6.55, 23.84], [2.39, 6.05, 21.37], [0.56, 6.47, 18.89], [10.5, 0.31, 28.79], [-5.26, 9.93, 26.39], [10.5, 0.31, 23.84], [-5.31, 9.83, 21.44], [10.63, 0.28, 18.9], [6.9, 8.11, 28.79], [-3.0, 7.59, 26.39], [6.9, 8.11, 23.84], [-2.97, 7.6, 21.35], [6.91, 7.99, 18.96], [-2.55, 5.77, 28.79], [-0.75, 5.25, 26.39], [-2.56, 5.77, 23.84], [-0.81, 5.26, 21.38], [-2.54, 5.94, 18.8], [-0.3, 3.43, 28.79], [1.5, 2.91, 26.39], [-0.3, 3.43, 23.84], [1.5, 3.07, 21.4], [-0.41, 3.43, 18.99], [3.75, 7.33, 28.79], [5.55, 6.81, 26.39], [3.75, 7.33, 23.84], [5.49, 6.73, 21.3], [3.75, 7.29, 18.79], [6.0, 4.99, 28.79], [7.8, 4.47, 26.39], [6.0, 4.99, 23.84], [7.85, 4.54, 21.36], [6.13, 4.74, 18.9], [2.85, 4.21, 28.79], [4.65, 3.69, 26.39], [2.85, 4.21, 23.84], [4.62, 3.68, 21.38], [2.9, 4.17, 18.85]], "largest_force_eV_per_A": 0.029}, "notes_on_the_results": {"warnings": ["The joined cell has rearranged, moving an atom of Si in Pt₂Si₃ by 1.9 Å, and another search could end elsewhere."]}, "run_times": ["structure search with the learned potential PET-MAD and D3 (155 atoms): 419 s on 16 vCPUs (Intel Xeon).", "r²SCAN+rVV10 relaxation of a slab in our DFT code, 7 runs (65 to 155 atoms): 108 to 1,426 s each on 16 vCPUs (Intel Xeon).", "r²SCAN+rVV10 single point of a slab in our DFT code, 3 runs (155 atoms): 307 to 707 s each on 60 vCPUs (AMD EPYC, Intel Xeon).", "r²SCAN+rVV10 single point of a slab in our DFT code, 4 runs (65 to 90 atoms): 72 to 205 s each on 16 vCPUs (Intel Xeon)."]}